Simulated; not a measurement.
{"material": "amorphous Si₈₀B₂₀ oxynitride with 72% N", "nominal_atomic_percent": {"B": 8.34, "N": 41.96, "O": 16.32, "Si": 33.37}, "how_its_cells_were_made": "The learned potential PET-MAD-S 1.6 cooled 6 melts of about 102 atoms (starting temperature 4000 to 4300 K) at 110 to 120 K/ps, with its pressure corrected to DFT's, to 45% of their starting temperature, and then to 300 K in a few ps. VASP, in r²SCAN+rVV10 without spin, then relaxed each glass's atoms and volume at 0 K. Springs kept the hot anions from pairing. So fast a quench leaves more disorder than a real glass has, and the composition may really crystallise or unmix.", "cell": "Number 3 of 6. One cell's values scatter about the glass's.", "atoms_in_the_cell": {"B": 8, "N": 42, "O": 15, "Si": 33}, "structure": {"method": "A learned potential's quench, last relaxed in r²SCAN+rVV10 by our DFT code.", "cubic_cell_side_angstrom": 10.361, "positions_angstrom": {"B": [[7.15, 9.58, 2.84], [5.47, 6.16, 1.06], [3.97, 0.27, 7.24], [5.65, 5.99, 3.44], [9.15, 7.84, 9.43], [0.99, 2.65, 5.73], [0.02, 9.1, 6.17], [4.13, 7.83, 2.3]], "N": [[2.34, 2.41, 5.15], [1.91, 7.36, 4.49], [4.02, 1.1, 8.46], [6.2, 5.56, 2.17], [4.85, 7.46, 1.09], [4.52, 6.9, 3.44], [10.13, 5.79, 5.76], [7.47, 3.09, 0.99], [5.67, 4.72, 7.37], [8.14, 8.92, 9.55], [0.56, 3.38, 6.95], [8.75, 5.25, 0.94], [0.78, 8.01, 6.97], [8.46, 9.09, 2.45], [9.51, 0.8, 0.57], [8.08, 3.96, 6.1], [6.78, 0.98, 9.81], [6.48, 2.08, 7.35], [1.22, 5.59, 0.97], [4.53, 0.77, 5.94], [2.19, 1.78, 0.57], [9.93, 6.81, 3.04], [9.17, 8.69, 5.19], [10.27, 2.97, 4.82], [5.1, 5.64, 10.13], [1.36, 4.84, 3.68], [5.54, 7.78, 8.63], [10.16, 3.25, 9.77], [3.14, 8.77, 2.34], [0.69, 5.6, 8.46], [8.75, 7.14, 8.16], [3.56, 9.23, 7.29], [7.02, 0.51, 2.15], [3.52, 5.0, 5.22], [8.26, 3.93, 3.39], [0.36, 0.06, 6.33], [10.21, 7.44, 10.35], [7.53, 4.25, 8.92], [6.15, 5.38, 4.67], [2.71, 7.35, 9.24], [6.65, 8.69, 6.69], [3.04, 3.56, 2.51]], "O": [[0.31, 3.06, 1.99], [4.87, 1.88, 1.15], [4.45, 6.97, 6.15], [6.09, 2.73, 4.75], [0.57, 9.3, 3.16], [6.6, 9.01, 3.97], [1.21, 9.62, 8.89], [2.49, 3.6, 8.98], [5.15, 3.11, 9.45], [2.48, 9.94, 4.76], [9.21, 0.74, 8.36], [1.34, 1.58, 8.48], [9.38, 1.24, 3.19], [7.37, 0.55, 5.4], [3.72, 1.19, 3.23]], "Si": [[5.77, 4.56, 9.09], [8.77, 0.34, 2.02], [0.61, 6.22, 4.3], [5.0, 8.28, 7.09], [5.63, 1.71, 8.77], [9.75, 4.13, 5.94], [7.26, 8.1, 8.24], [7.53, 9.28, 5.33], [0.4, 0.37, 7.93], [8.59, 3.9, 10.19], [1.6, 4.38, 2.07], [1.27, 6.5, 9.83], [8.37, 0.26, 9.64], [6.1, 1.47, 5.81], [5.03, 5.32, 5.98], [0.92, 3.89, 8.52], [6.47, 1.65, 1.03], [7.12, 3.66, 7.39], [0.4, 2.04, 0.51], [9.99, 6.37, 1.34], [2.09, 8.9, 3.57], [9.59, 2.81, 3.35], [10.21, 6.61, 7.29], [2.09, 8.54, 8.04], [3.24, 0.98, 4.76], [7.15, 3.99, 4.67], [2.72, 1.97, 9.24], [2.69, 3.86, 4.24], [3.43, 2.02, 1.86], [3.41, 6.66, 4.68], [7.56, 4.52, 1.95], [9.6, 8.45, 3.52], [4.4, 7.22, 9.81]]}}, "density": {"method": "The volume that VASP's r²SCAN+rVV10 gave after the learned potential's quench.", "known_error": "It was 4% from the measured density (root mean square) in 45 oxide glasses and dense films.", "g_per_cm3": 2.75}, "thermal_conductivity": {"method": "Calculated by the harmonic theory of Allen and Feldman, in r²SCAN+rVV10 without spin, by our plane-wave PAW DFT code. That relaxed the cell's atoms again at its volume, to 0.003 eV/Å, and found its force constants by perturbation theory, at 500 eV and Γ. They were interpolated to 4×4×4 wavevectors, with the long-ranged forces of the Born charges. A mode's diffusivity sums its couplings to the others by the heat flux, and we gave that sum's delta function a Gaussian's standard deviation of 2 meV, which is four spacings of the lower half of the modes. The modes have Bose–Einstein statistics, and the structure is frozen at every temperature. Anharmonicity, the long free paths of sound waves, any electrons' heat and a film's interfaces are left out.", "known_error": "It usually reads low, and it failed its check on films. For about 55 bulk oxide glasses at room temperature, it gave a median 0.8 of the measured value, and 0.65 to 1.1 for eight in ten. About a quarter of those were measured as diffusivities, which we multiplied by our own heat capacities. For 19 oxide and nitride films the median was 0.8 too, but that range was 0.5 to 1.6, and it predicted the changes between one laboratory's films no better than assuming none. In–Zn and In–Ga–Zn oxides read 0.45 to 0.75, and no oxide of Hf or Zr could be checked. Other temperatures are nearly unchecked, and the cold values can be much lower still, as Si₃N₄'s was at 100 K.", "cautions": ["Some of these results are doubtful; see the notes after them."], "at_300_k_w_per_m_k": 1.23, "along_x_y_and_z_at_300_k_w_per_m_k": [1.28, 1.01, 1.41], "by_temperature_w_per_m_k": {"100 K": 0.45, "150 K": 0.722, "200 K": 0.938, "250 K": 1.1, "300 K": 1.23, "400 K": 1.4, "500 K": 1.51, "600 K": 1.58}, "notes_on_the_results": {"cautions": ["In this cell, halving or doubling the Gaussian changes the value at 100 K by 12%."]}}, "dielectric_response": {"method": "Perturbation theory in r²SCAN+rVV10 by our DFT code, on a shifted 2×2×2 mesh, with the ions' part from the harmonic modes at Γ. One soft mode can dominate that part in a cell.", "known_error": "These weren't themselves checked against measurements. In 356 oxide cells both constants were a median 2% above those of a method in VASP, whose static constant erred by about 25% against measured oxides. That one was 1.6 to 1.8 times too high for five of nine films with much La or Zr, and only 0.4 to 0.6 of the four highest measured constants, those of Nb₂O₅, SrTa₂O₆, LaLuO₃ and a bismuth borate.", "electronic_dielectric_constant": 3.49, "static_dielectric_constant": 6.63, "mean_born_charges_e": {"B": 2.03, "N": -2.25, "O": -1.94, "Si": 3.26}}, "run_times": ["r²SCAN+rVV10 relaxation, perturbation theory with a field and Allen–Feldman sums in our DFT code (98 atoms): 292 s on 16 vCPUs (AMD EPYC)."]}